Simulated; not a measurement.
{"formula": "Fe2CoGa", "space_group": "F-43m", "property": "the formation energy and the cohesive energy", "method": {"name": "the RPA on formation and cohesion, starting from the crystal as relaxed in r²SCAN", "program": "VASP 6.6.1", "as_run": ["VASP calculated the energy by the RPA, with exact exchange, on r²SCAN's orbitals, for the structure that r²SCAN relaxed, and moved no atom."], "by_quantity": ["formation energy: RPA; from ferromagnetic hcp Co", "cohesive energy: RPA"], "in_general": "Exact exchange plus correlation in the random-phase approximation (RPA), on r²SCAN's orbitals, for the relaxed crystal, its elements and most free atoms, without vibrations. It takes metals and magnets. In our tests it missed 41 measured formation enthalpies by 0.05 eV per atom on average, and r²SCAN by 0.07. Twelve light insulators' cohesive energies were 0.1 to 0.4 eV per atom below the measurements in Goldzak et al. (2022). VASP gives the exchange and correlation energies. In a second check, our DFT code repeats them for the crystal and most elements, but no free atom. Our own scripts combine and extrapolate runs with several cutoffs, k-meshes, boxes and frozen cores.", "caveats": ["In our two tests on magnetic alloys the RPA was no surer than r²SCAN: both came within 0.02 eV per atom of CoPt's measured formation enthalpy, and bound FePt about 0.1 too strongly.", "The error is judged from the changes with the k-mesh and from tests against a second program. The cohesive energy's error also has an allowance for the free atoms, which is largest, and partly a guess, for an open d shell. Both errors leave out the RPA's own error.", "The RPA's orbitals, r²SCAN's and not PBEsol's, were chosen here partly because they matched measured energies and volumes slightly better, in tests that may have included this crystal."]}, "notes": ["VASP calculated the energy by the RPA, with exact exchange, on r²SCAN's orbitals, for the structure that r²SCAN relaxed, and moved no atom.", "In our two tests on magnetic alloys the RPA was no surer than r²SCAN: both came within 0.02 eV per atom of CoPt's measured formation enthalpy, and bound FePt about 0.1 too strongly.", "The energy of Fe₂CoGa is raised by an estimated 0.03 eV per atom, in step with its pure elements' when their magnetism is taken from PBEsol's orbitals, which give truer moments.", "Each code has its own such shift, which cancels in a formation energy as far as the atoms keep their elements' moments.", "The exact exchange has a correction for the frozen outer core of Ga, from separate runs with and without those shells in the valence.", "The error is judged from the changes with the k-mesh and from tests against a second program. The cohesive energy's error also has an allowance for the free atoms, which is largest, and partly a guess, for an open d shell. Both errors leave out the RPA's own error. The calculations went as far as 125 k-points for Fe₂CoGa, with reduced cutoffs on the finest mesh."], "values": {"formation_energy_by_the_RPA_in_eV_per_atom": "-0.2 (from ferromagnetic hcp Co)", "cohesive_energy_by_the_RPA_in_eV_per_atom": 4.05}, "structure": {"cell": {"a": 5.728}, "sites": [["Fe", "4a", 0, 0, 0], ["Fe", "4c", 0.25, 0.25, 0.25], ["Co", "4b", 0.5, 0.5, 0.5], ["Ga", "4d", 0.75, 0.75, 0.75]], "relaxed_in": "r²SCAN", "starting_structure": "a calculated one from the Materials Project"}, "notes_on_the_results": {"notes": ["Formation energy by the RPA: −0.20 ± 0.07 eV per atom, from ferromagnetic bcc Fe (space group Im-3m), ferromagnetic hcp Co (space group P6_3/mmc) and α-Ga (space group Cmce), whose energies were found beforehand. r²SCAN makes the moments of metallic Fe too large, so the magnetic part of its energy is the RPA's on PBEsol's orbitals, which in VASP raises the metal's energy by 0.03 eV for each Fe atom. r²SCAN makes the moments of metallic Co too large, so the magnetic part of its energy is the RPA's on PBEsol's orbitals, which in VASP raises the metal's energy by 0.09 eV for each Co atom. Solid Fe, Co and Ga are as r²SCAN+rVV10 relaxed them.", "r²SCAN itself gives a formation energy of −0.120 eV per atom, from ferromagnetic fcc Co (space group Fm-3m, lower in r²SCAN than its usual form). From the RPA's forms of the elements it would give about −0.13.", "Cohesive energy by the RPA: 4.05 ± 0.35 eV per atom, from free atoms, without zero-point motion. For comparison, it gives 4.2 ± 0.6 for ferromagnetic bcc Fe, 4.2 ± 0.6 for ferromagnetic hcp Co and 2.72 for α-Ga, in eV per atom.", "r²SCAN itself gives a cohesive energy of 4.34 eV per atom.", "Fe₂CoGa was run with spin, in the magnetic order that it was relaxed in, and r²SCAN's orbitals give it up to 2.8 μB on an atom."], "on_the_method": {"uncertainty_of_the_calculation": {"formation energy": "0.07 eV per atom", "cohesive energy": "0.35 eV per atom"}}}, "run_times": {"this_calculation": ["Choice of k-meshes: 1 s on 4 vCPUs (Intel Xeon).", "VASP, r²SCAN ground state, 2 runs (4 atoms, spin-polarised): 20 s (3×3×3 k-mesh) and 4.8 min (18×18×18 k-mesh) on 16 vCPUs.", "VASP, RPA@r²SCAN total energy with its ground state (4 atoms, 3×3×3 k-mesh, 540 eV cutoff, all bands, 360 eV response cutoff, spin-polarised): 15 min on 32 vCPUs (AMD EPYC).", "VASP, EXX@r²SCAN energy with its ground state, 2 runs (4 atoms, 3×3×3 k-mesh, spin-polarised): 42 to 55 s each on 16 vCPUs (AMD EPYC).", "VASP, RPA@r²SCAN total energy at reduced cutoffs with its ground state, 2 runs (4 atoms, 400 eV cutoff, bands to 220 eV, 150 eV response cutoff, spin-polarised): 2.1 min (3×3×3 k-mesh) and 5.3 min (4×4×4 k-mesh) on 16 vCPUs (AMD EPYC).", "VASP, RPA@r²SCAN total energy at reduced cutoffs with its ground state (4 atoms, 5×5×5 k-mesh, 400 eV cutoff, bands to 220 eV, 150 eV response cutoff, spin-polarised): 7.4 min on 32 vCPUs (Intel Xeon).", "Together these used 15 vCPU-hours."]}}